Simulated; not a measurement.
{"formula": "CrZn2Ga", "space_group": "P4/mmm", "property": "optical response and colour of a metal", "method": {"name": "r²SCAN", "program": "dft", "known_error": "In our tests on 21 metals, its reflectance near 633 nm missed the measured one by 4 percentage points in the median, but by 19 to 28 in copper, TiN and AuAl₂, and in an earlier test by 38 in VN."}, "notes": ["The spectrum is that of independent particles, without local fields or spin–orbit coupling. The free electrons' damping isn't calculated, but taken as 0.1 eV. The transitions between bands are smeared by 0.1 eV, and their lifetimes, which would smooth peaks and dips, are left out.", "A reflectance is a flat surface's at normal incidence, and the colour is that of its mirror reflection in daylight. They and ε are means over polarisations. The film is free-standing and has that mean ε, and the sunlight is AM1.5G. The sphere is far smaller than the wavelength, and a value for a range is a mean over photon energy. The dip is the lowest clear local minimum from 390 to 750 nm, and its place is only rough.", "These are the figures of the magnetic order that is given, and can change much with that order. The plasma energy and colour can be far off if the moments are false. Its magnetic order, with its orbitals, has less symmetry than the structure, and so adds to any difference between polarisations. Domains, or warmth, would average that part out.", "The lowest plasmon is taken as the first energy at which ε₁ rises through zero with an ε₂ under 2, or under 5 if that zero is sharp. The strongest peak of energy loss can lie far higher. Over 8 eV ε₁ often grazes zero, so the plasmon can be many eV wide, and another zero could have counted. Its energy hasn't been tested against measurement.", "The remaining notes are on the crystal's structure and ground state.", "r²SCAN puts the magnetic metals Cr, Fe and Co too low in energy beside many of their compounds, so one that has been made can seem unstable, most of all where that element is among its competing phases.", "r²SCAN can give a metal moments that are too large, or that the real one lacks, and can choose the wrong order."], "caution": "The crystal's structure or ground state is in some doubt; see the notes after the results.", "structure": {"cell": {"a": 3.828, "c": 3.908}, "sites": [["Cr", "1a", 0, 0, 0], ["Zn", "2e", 0, 0.5, 0.5], ["Ga", "1c", 0.5, 0.5, 0]], "relaxed_in": "r²SCAN", "starting_structure": "a calculated one from the Alexandria database"}, "values": {"unscreened_plasma_energy_of_free_electrons_eV": 4.23, "polarisation_of_plasmon_and_onset": "across c", "lowest_plasmon_eV": 14.61, "interband_onset_eV": null, "reflectance_percent": {"450 nm": 63, "550 nm": 57, "633 nm": 52, "650 nm": 52}, "permittivity_at_633_nm": {"ε1": 12, "ε2": 24}, "dip_in_reflectance": {"wavelength_nm": 670, "reflectance_percent": 52}, "interband_ε2": {"0.5 eV": 32, "0.75 eV": 27, "1 eV": 20, "1.25 eV": 28, "1.5 eV": 27, "2 eV": 25, "3 eV": 17, "5 eV": 8.4}, "colour_CIELAB": {"L*": 80, "a*": -2, "b*": -5, "C*": 5}, "sunlight_absorbed_by_an_opaque_piece_percent": 43, "daylight_through_a_10_nm_film_percent": 14, "width_of_hyperbolic_range_eV": null, "absorption_of_a_small_sphere_in_water_um2_per_um3": {"400 to 700 nm": 9.7, "700 to 1350 nm": 4.4}, "mean_interband_ε2_from_800_to_2500_nm": 27}, "ground_state": {"method": "r²SCAN", "program": "dft", "energy_above_hull_meV_per_atom": 37, "magnetic_order": "antiferromagnetic"}, "notes_on_the_results": {"notes": ["The free electrons' plasma energy is 4.23 eV (4.3 across c and 4.0 along c). The plasmon is given for light polarised across c, where the crystal conducts best. That polarisation's ε₁ first rises through zero at 0.88 eV, but with an ε₂ of 23 that is too damped to count as a plasmon. The lowest zero that is sharp, or has little loss, is the plasmon at 14.61 eV.", "Up to 8 eV, the mean ε₂ of the transitions between bands has local peaks of 29 at 1.4 eV and 35 at 2.4 eV. For light polarised across c, the ε₂ of the transitions between bands is already over 1 at 0.3 eV, the lowest energy that is looked at, so no onset is given. A clear window, in which it stays under 1 just above the plasmon, is looked for only where the plasmon lies under 5 eV.", "At 633 nm, depending on the polarisation, the reflectance runs from 51 to 55%, a contrast of 4 points.", "The absorption of a small sphere of it in water has no strong, clear peak between 0.5 and 5 eV, but rises to 61 μm² per μm³ by 5 eV. The sphere's plasmon needs ε₁ near −3.5 and a small ε₂.", "From 0.57 eV to 0.98 eV, ε₁ is negative for one polarisation and positive for another, and that is the widest of several such stretches. But to count as hyperbolic it has to be larger in size than ε₂ in both, and no such range is 0.05 eV wide. Within that stretch it comes nearest at 0.89 eV, where ε is 0.91 + 22i across c and 2.1 + 26i along c.", "The order of its spins splits polarisations that the structure makes alike, so its contrast between polarisations and any hyperbolic range may owe something to that order, and aren't given as values.", "The remaining notes are on the crystal's structure and ground state.", "In its magnetic order, a distortion strains the crystal by up to 0.3%, which is averaged out in the structure that is given."]}, "run_times": {"this_property": ["r²SCAN single point with independent-particle optics (8 atoms, 800 k-points, 200-point k-mesh for the optics, 98 bands, k·p interpolation between the k-points, spin-polarised): 25 s on 16 vCPUs (AMD EPYC)."]}}